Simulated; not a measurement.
{"material": "amorphous SiO₂/largely crystalline HfO₂ with an oxide layer of 75% La and 25% Zr", "family": "dipole layers between amorphous silica and largely crystalline hafnia", "design": {"dopant": "La", "codopant": "Zr", "share": 25}, "added_cations_1e14_per_cm2": {"La": 5.44, "Zr": 1.81}, "method": "Learned potentials made this structure. NEP89 quenched the two films, and PET-MAD relaxed them, and then, with every mass set to 25 u, melted the middle of the stack at 5000 K, held it at 3200 K for 4.5 ps, cooled it to 1400 K in 9 ps and then to 100 K, and relaxed it. r²SCAN at 500 eV (PAW, Γ point, dipole correction) then relaxed it for up to 12 steps, towards 0.12 eV/Å. Atoms tagged 0 stayed where the potentials put them, and those tagged 2 moved as one body. The undoped stacks' and crystalline oxides' values were calculated beforehand in the DFT code, with the same PAW files. A threshold shift is the vacuum step of a blank, which is the same stack with a layer of HfO₂, less this stack's.", "check_against_measurements": "This method missed its check: for six elements, differences between mean shifts were 0.32 V off, where 0.25 was allowed and predicting no change gives 0.44. That supports a large change's direction, and not its size. The other quantities are unchecked. No measured shift was compared for Zr.", "limits": "There is no silicon channel, gate metal or fixed charge, and the layer was put at the interface by hand. The potentials have no explicit long-range electrostatics. PET-MAD's energies favour large dipoles more than r²SCAN's do, so it probably exaggerates differences between layers. The slab's free faces can set its gap. The melt's height is fixed by an assumed volume for each oxide, which the added thickness mostly repeats.", "note": "This is one small glass. Its step scatters from glass to glass by 0.6 to 1.2 V, depending on the layer, so only the mean of many is a prediction. A state's shares are as the DFT code divides it among the atoms, and another division would give other shares.", "zero_of_the_shifts": "The blank only adds HfO₂ to HfO₂, which should shift nothing, yet its vacuum step lies 0.26 ± 0.05 V from that of the stack with no layer, for an unknown cause. So the zero of these shifts is unsure by about that much, and those from the blank were mostly more negative than the measured ones.", "threshold_shift_of_all_cells_V": {"mean": -0.582, "standard_error": 0.071, "cells": 128, "mean_from_the_stack_with_no_layer": -0.317}, "r2SCAN": {"vacuum_step_hafnia_less_silica_eV": -1.748, "slab_gap_eV": 3.651, "highest_filled_state_shares": {"Si": 0.0, "O": 0.95, "Hf": 0.03, "La": 0.0, "Zr": 0.0}, "lowest_empty_state_shares": {"Si": 0.0, "O": 0.4, "Hf": 0.59, "La": 0.01, "Zr": 0.0}, "threshold_shift_V": 1.127, "largest_force_left_eV_per_angstrom": 0.107, "dopants": {"La": {"effective_coordination_number": 5.57, "oxygen_bond_angstrom": 2.443, "share_of_its_oxygens_on_Si": 0.5, "share_of_its_oxygens_on_Hf": 0.59}, "Zr": {"effective_coordination_number": 5.62, "oxygen_bond_angstrom": 2.081, "share_of_its_oxygens_on_Si": 0.27, "share_of_its_oxygens_on_Hf": 0.64}}, "Si_O_Si_bridges": 40, "oxygens_on_one_Si": 16, "O_O_bonds": 0}, "structure_from_the_learned_potentials": {"cell_angstrom": [10.5, 10.5, 30.0], "elements": "Si O O Si Si O O O O Si O O O Si O Si O Si O O O O Si O Si Si Si Si O O Si O O O Si Si Si Si O O O O Si O O O Si O O O O O O O O Si O O O O O O O O O Si O Si O Si O Si O O O Hf O O Hf O Hf Hf Hf O O Hf Hf O Hf O O O Hf O Hf O O O O O Hf Hf O O Hf O Hf O O O O O O Hf Hf O O Hf O O O O O Hf O Hf O O O Hf O Hf O O O Hf Hf O O Hf O O O O La O La O O O Zr O O La Zr O La O O La O O La O O", "tags": "011110101110101011011100011100110011010010000101001111111101111000100001212211212121211222211211112122212211112111122122121122222212211212112121111111111111111111111", "positions_angstrom": [[6.169, 8.598, 8.72], [0.755, 9.835, 11.974], [9.565, 3.1, 10.007], [9.862, 9.9, 11.211], [3.13, 0.822, 14.338], [3.147, 6.063, 6.961], [5.901, 3.065, 12.151], [7.966, 6.501, 6.218], [5.488, 7.958, 10.078], [7.22, 9.592, 12.971], [0.961, 3.068, 16.561], [3.481, 0.656, 8.381], [9.282, 5.222, 11.79], [1.668, 5.991, 7.651], [7.827, 7.073, 10.782], [1.436, 3.488, 6.352], [1.583, 1.428, 14.012], [1.347, 2.671, 13.044], [7.749, 8.847, 8.911], [10.319, 3.024, 12.635], [5.064, 1.153, 10.472], [4.154, 1.392, 13.184], [9.06, 3.06, 6.698], [9.16, 4.525, 7.342], [2.323, 1.757, 8.568], [10.058, 3.976, 11.269], [5.91, 4.536, 12.863], [2.412, 3.663, 10.706], [2.502, 4.258, 5.339], [5.231, 5.897, 5.561], [8.688, 7.769, 9.627], [8.846, 3.955, 15.797], [0.892, 1.212, 9.09], [1.892, 6.64, 9.131], [6.315, 7.25, 11.309], [9.851, 3.361, 16.952], [6.396, 6.218, 6.705], [1.226, 6.817, 17.196], [6.425, 4.864, 7.642], [9.197, 1.808, 7.731], [6.307, 8.314, 12.524], [5.918, 7.503, 7.56], [6.14, 3.351, 7.065], [2.119, 2.193, 7.016], [5.834, 2.175, 8.135], [2.945, 3.034, 9.352], [3.899, 4.96, 5.988], [2.025, 4.062, 13.685], [10.445, 3.09, 5.757], [4.702, 3.563, 6.316], [2.104, 8.035, 16.529], [6.474, 0.48, 12.602], [1.039, 4.541, 10.773], [2.114, 2.376, 11.648], [5.849, 5.783, 11.807], [5.363, 1.514, 12.059], [2.907, 9.76, 14.364], [9.305, 0.571, 10.22], [7.493, 2.953, 6.183], [2.732, 6.588, 13.034], [8.64, 9.627, 12.222], [9.968, 8.531, 10.25], [0.101, 7.428, 13.339], [9.209, 6.753, 8.549], [0.376, 6.528, 6.73], [5.028, 0.92, 8.799], [0.021, 6.444, 16.206], [9.854, 1.72, 9.213], [5.696, 10.062, 8.299], [9.309, 6.097, 7.1], [1.32, 4.409, 7.712], [3.163, 5.088, 12.981], [7.37, 10.122, 22.843], [7.565, 9.371, 14.508], [2.116, 2.386, 24.609], [5.62, 3.758, 23.134], [9.127, 8.642, 17.265], [0.316, 9.882, 19.525], [3.872, 6.341, 24.237], [2.242, 8.907, 21.059], [2.12, 3.756, 23.136], [3.78, 9.951, 20.062], [9.119, 9.008, 23.136], [3.301, 0.06, 18.247], [5.623, 5.196, 24.66], [7.248, 1.305, 20.639], [0.502, 8.029, 20.437], [7.368, 7.596, 22.652], [0.372, 6.343, 24.237], [0.367, 7.595, 22.652], [9.12, 7.637, 24.61], [7.01, 7.715, 18.293], [8.843, 6.535, 17.77], [5.622, 10.446, 24.659], [1.835, 1.334, 17.493], [3.605, 2.81, 18.4], [7.301, 5.021, 18.015], [8.902, 3.962, 21.013], [2.117, 7.636, 24.612], [5.544, 3.629, 21.024], [2.119, 9.007, 23.138], [7.372, 6.343, 24.236], [3.865, 7.595, 22.653], [7.066, 2.618, 19.236], [0.37, 1.093, 24.234], [0.37, 10.12, 22.846], [0.597, 0.992, 20.742], [4.514, 4.65, 13.778], [9.188, 1.22, 20.768], [7.819, 6.664, 15.919], [0.366, 2.344, 22.65], [5.835, 6.178, 20.428], [9.247, 2.004, 17.564], [7.229, 4.582, 20.01], [7.282, 8.036, 20.236], [9.12, 10.446, 24.66], [3.863, 2.344, 22.65], [4.018, 7.603, 17.095], [0.372, 4.872, 22.847], [2.121, 10.445, 24.66], [2.288, 3.67, 21.068], [5.617, 2.388, 24.605], [8.585, 6.371, 19.863], [3.968, 6.879, 20.74], [2.123, 5.195, 24.661], [3.87, 1.094, 24.235], [9.117, 2.388, 24.606], [3.87, 4.871, 22.846], [5.618, 7.637, 24.608], [9.12, 3.758, 23.134], [4.952, 5.969, 16.396], [7.371, 1.094, 24.233], [3.869, 10.12, 22.846], [7.551, 10.072, 19.602], [2.0, 6.388, 20.628], [5.619, 9.008, 23.135], [3.848, 2.622, 20.409], [7.366, 2.347, 22.649], [2.666, 0.951, 20.821], [9.232, 0.055, 18.033], [9.121, 5.196, 24.66], [9.157, 8.6, 21.082], [7.371, 4.873, 22.844], [3.848, 7.95, 19.057], [3.36, 4.07, 16.26], [0.928, 2.098, 19.163], [9.392, 5.687, 14.09], [3.465, 4.626, 11.433], [7.057, 4.766, 13.954], [5.369, 8.755, 20.986], [7.195, 8.719, 16.366], [9.884, 4.608, 18.032], [5.19, 9.06, 16.552], [0.726, 9.178, 14.572], [6.751, 4.775, 16.094], [0.378, 7.1, 18.612], [1.387, 7.319, 11.263], [5.569, 3.208, 16.278], [2.427, 5.788, 17.554], [0.466, 4.594, 20.035], [0.486, 0.109, 16.82], [7.469, 0.127, 16.989], [5.493, 1.221, 17.472], [3.356, 1.496, 15.838], [5.17, 0.931, 20.165]]}, "structure_after_r2SCAN": {"cell_angstrom": [10.5, 10.5, 30.0], "elements": "Si O O Si Si O O O O Si O O O Si O Si O Si O O O O Si O Si Si Si Si O O Si O O O Si Si Si Si O O O O Si O O O Si O O O O O O O O Si O O O O O O O O O Si O Si O Si O Si O O O Hf O O Hf O Hf Hf Hf O O Hf Hf O Hf O O O Hf O Hf O O O O O Hf Hf O O Hf O Hf O O O O O O Hf Hf O O Hf O O O O O Hf O Hf O O O Hf O Hf O O O Hf Hf O O Hf O O O O La O La O O O Zr O O La Zr O La O O La O O La O O", "tags": "011110101110101011011100011100110011010010000101001111111101111000100001212211212121211222211211112122212211112111122122121122222212211212112121111111111111111111111", "positions_angstrom": [[6.169, 8.598, 8.72], [0.816, 9.93, 11.884], [9.608, 3.104, 9.992], [9.912, 9.912, 11.139], [3.28, 0.842, 14.225], [3.147, 6.063, 6.961], [6.071, 3.086, 12.055], [7.966, 6.501, 6.218], [5.527, 7.964, 10.096], [7.316, 9.619, 12.917], [1.296, 3.054, 16.448], [3.481, 0.656, 8.381], [9.303, 5.21, 11.716], [1.668, 5.991, 7.651], [7.912, 7.148, 10.814], [1.436, 3.488, 6.352], [1.734, 1.475, 13.972], [1.473, 2.713, 12.997], [7.749, 8.847, 8.911], [10.44, 3.085, 12.621], [5.114, 1.152, 10.449], [4.284, 1.454, 13.094], [9.06, 3.06, 6.698], [9.16, 4.525, 7.342], [2.323, 1.757, 8.568], [10.136, 3.995, 11.222], [6.078, 4.542, 12.788], [2.488, 3.682, 10.65], [2.502, 4.258, 5.339], [5.231, 5.897, 5.561], [8.739, 7.802, 9.613], [9.158, 3.932, 15.683], [0.892, 1.212, 9.09], [1.892, 6.64, 9.131], [6.395, 7.289, 11.319], [10.18, 3.326, 16.818], [6.396, 6.218, 6.705], [1.542, 6.81, 17.033], [6.425, 4.864, 7.642], [9.197, 1.808, 7.731], [6.356, 8.349, 12.541], [5.918, 7.503, 7.56], [6.14, 3.351, 7.065], [2.119, 2.193, 7.016], [5.834, 2.175, 8.135], [2.987, 3.046, 9.29], [3.899, 4.96, 5.988], [2.178, 4.108, 13.606], [10.445, 3.09, 5.757], [4.702, 3.563, 6.316], [2.377, 8.056, 16.383], [6.608, 0.522, 12.545], [1.116, 4.546, 10.738], [2.207, 2.39, 11.594], [5.945, 5.806, 11.765], [5.497, 1.551, 11.992], [3.058, 9.78, 14.212], [9.282, 0.576, 10.195], [7.493, 2.953, 6.183], [2.96, 6.624, 12.918], [8.703, 9.553, 12.124], [10.057, 8.567, 10.158], [0.324, 7.472, 13.227], [9.209, 6.753, 8.549], [0.376, 6.528, 6.73], [5.028, 0.92, 8.799], [0.333, 6.401, 16.071], [9.854, 1.72, 9.213], [5.696, 10.062, 8.299], [9.309, 6.097, 7.1], [1.32, 4.409, 7.712], [3.327, 5.108, 12.873], [7.799, 10.004, 22.698], [7.749, 9.458, 14.437], [2.545, 2.269, 24.464], [6.049, 3.64, 22.989], [9.518, 8.639, 17.044], [0.759, 9.821, 19.415], [4.301, 6.224, 24.092], [2.713, 8.784, 20.91], [2.549, 3.639, 22.991], [4.185, 9.875, 19.868], [9.548, 8.89, 22.991], [3.652, 0.02, 18.086], [6.052, 5.078, 24.515], [7.634, 1.279, 20.493], [0.937, 7.97, 20.282], [7.798, 7.478, 22.507], [0.801, 6.225, 24.092], [0.796, 7.477, 22.507], [9.549, 7.52, 24.464], [7.454, 7.689, 18.182], [9.199, 6.494, 17.629], [6.051, 10.329, 24.514], [2.18, 1.314, 17.376], [3.956, 2.772, 18.275], [7.635, 5.007, 17.879], [9.318, 3.872, 20.877], [2.546, 7.519, 24.466], [5.986, 3.481, 20.885], [2.548, 8.889, 22.993], [7.801, 6.225, 24.091], [4.294, 7.477, 22.508], [7.494, 2.561, 19.068], [0.799, 0.976, 24.089], [0.799, 10.003, 22.701], [1.001, 0.95, 20.619], [4.668, 4.628, 13.687], [9.584, 1.146, 20.531], [8.141, 6.659, 15.781], [0.795, 2.227, 22.505], [6.213, 6.07, 20.284], [9.627, 1.944, 17.425], [7.643, 4.524, 19.854], [7.701, 7.982, 20.122], [9.549, 10.328, 24.515], [4.292, 2.227, 22.505], [4.31, 7.602, 16.898], [0.801, 4.754, 22.702], [2.55, 10.328, 24.515], [2.698, 3.566, 20.935], [6.046, 2.27, 24.46], [8.968, 6.288, 19.731], [4.371, 6.834, 20.563], [2.552, 5.077, 24.516], [4.299, 0.976, 24.09], [9.546, 2.27, 24.46], [4.299, 4.753, 22.701], [6.047, 7.52, 24.463], [9.549, 3.641, 22.989], [5.276, 5.976, 16.252], [7.8, 0.976, 24.088], [4.298, 10.003, 22.701], [7.95, 9.988, 19.527], [2.417, 6.31, 20.432], [6.048, 8.891, 22.99], [4.252, 2.526, 20.26], [7.794, 2.229, 22.504], [3.078, 0.849, 20.678], [9.592, 0.01, 17.945], [9.55, 5.079, 24.515], [9.593, 8.502, 20.945], [7.8, 4.756, 22.699], [4.264, 7.9, 18.861], [3.671, 4.04, 16.104], [1.31, 2.074, 19.063], [9.642, 5.689, 13.947], [3.592, 4.609, 11.339], [7.246, 4.774, 13.855], [5.767, 8.664, 20.836], [7.531, 8.693, 16.264], [10.202, 4.552, 17.923], [5.527, 9.041, 16.427], [0.866, 9.212, 14.547], [7.044, 4.783, 15.973], [0.725, 7.071, 18.462], [1.631, 7.559, 11.212], [5.881, 3.2, 16.132], [2.759, 5.799, 17.357], [0.873, 4.526, 19.88], [0.84, 0.084, 16.718], [7.812, 0.079, 16.949], [5.82, 1.196, 17.278], [3.611, 1.483, 15.714], [5.575, 0.848, 19.932]]}, "run_times": ["melt and quench of 2 cells with the learned potential PET-MAD, 64 runs (165 atoms): 2,070 to 5,464 s each on 4 vCPUs (AMD EPYC, Intel Xeon).", "r²SCAN relaxation, 128 runs (165 atoms): 116 to 907 s each on 16 vCPUs (AMD EPYC, Intel Xeon).", "HSE06 single point, 4 runs (165 atoms): 551 to 879 s each on 16 vCPUs (AMD EPYC, Intel Xeon)."]}